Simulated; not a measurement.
{"formula": "Mn2Pd3In", "space_group": "Cmmm", "property": "magnetocrystalline anisotropy and orbital moments", "method": {"name": "r²SCAN with spin–orbit coupling, in the projected form, by second variation, summed by tetrahedra", "program": "dft", "known_error": "On 20 ferromagnetic metals in our tests, given their measured structures and orders, it had the measured easy direction for 16 and the anisotropy constant within a factor of two for 10, but another order can reverse its sign. r²SCAN has no unique form for spins that can tilt. On 60 random magnets with small cells, in the DFT code but with smearing, older PAW data and coarser k-meshes, the spin–orbit part in its multicollinear form, which we trust less, differed from the projected form's by a median of 21%, and had the other sign for 6. In the projected form, second variation came within 10% of self-consistent runs for 56 of the 58 of those that had both."}, "notes": ["In the calculated order, spins are opposed in all of the Mn–Mn pairs at 2.82 Å and in none at 3.68 Å. The real crystal's pattern can be another.", "The anisotropy is for 0 K, and includes the dipolar energy. We haven't tested the orbital moments against measurements.", "An element's sites are numbered as they come in the structure.", "The remaining notes are on the crystal's structure and ground state.", "r²SCAN can give a metal moments that are too large, or that the real one lacks, and can choose the wrong order.", "r²SCAN's large moments on Mn made several metals' volumes over 5% too large in our tests."], "values": {"anisotropy_constant_MJ_per_m3": 0.32, "anisotropy_energy_meV_per_magnetic_atom": 0.093, "easy_axis": "a", "direction_is_clear_of_the_k_point_error": true, "orbital_moments_μB": {"spins along a": {"Mn": 0.012, "Pd2": 0.007}, "spins along b": {"Mn": 0.009, "Pd2": 0.004}}}, "structure": {"cell": {"a": 4.109, "b": 12.45, "c": 3.681}, "sites": [["Mn", "4i", 0, 0.3273, 0], ["Pd", "2c", 0.5, 0, 0.5], ["Pd", "4j", 0, 0.1699, 0.5], ["In", "2a", 0, 0, 0]], "relaxed_in": "r²SCAN", "starting_structure": "a calculated one from the Alexandria database"}, "ground_state": {"method": "r²SCAN", "program": "dft", "energy_above_hull_meV_per_atom": 23, "magnetic_order": "antiferromagnetic"}, "notes_on_the_results": {"notes": ["Spin–orbit coupling is added to the collinear state by second variation. In r²SCAN the spin moments within atomic spheres are Mn ±4.15, Pd2 ±0.06 μB.", "The easiest direction is a. Spins along b cost 0.093 meV per magnetic atom more, and along c, the hardest, 0.095. The barrier between the first two is K = 0.316 MJ/m³, to within about 0.058 from the k-points and how they are summed.", "In meV per magnetic atom, the energy along b less that along a is made of +0.037 from spin–orbit coupling in second variation with smearing, +0.003 from removing the smearing and +0.052 from the dipolar fields between the atoms (without a sample's shape). Half the change in each element's spin–orbit energy is Mn +0.016, Pd −0.026, In +0.050. That splits what two elements cause together equally between them, and would add up to the first part if second order were exact.", "Orbital moments are means over a site's atoms, projected on orthogonalised (Löwdin) atomic orbitals, in second variation, and positive where parallel to the atom's spin.", "The dipolar part is summed over the spin density of the run without spin–orbit coupling. It leaves out each atom's field on itself, taking an atom to be all the points that lie nearest to it.", "In its projected form, r²SCAN sees the spin density only along the direction that is being tested, so a tilt of the spins away from that direction has no exchange field.", "The finest k-mesh has 12,150 points. The directions' energies are summed on it by tetrahedra, which have no smearing but converge more slowly with the k-mesh. The density, the spin and orbital moments and the elements' shares have a Gaussian smearing of 0.1 eV. The PAW data and the cutoff, of 528 eV, are the defaults of the DFT code."]}, "run_times": {"this_property": ["r²SCAN single point (6 atoms, 450 k-points, spin-polarised): 36 s on 4 vCPUs (Intel Xeon).", "NumPy and SciPy, dipolar sum over the spin density: 4 s on 4 vCPUs (Intel Xeon).", "r²SCAN single point with force-theorem magnetic anisotropy, continued from the converged state, 2 runs (6 atoms, 450 k-points, spin-polarised): 5.0 min (3,600-point k-mesh for the non-self-consistent bands) and 12 min (12,150-point k-mesh for the non-self-consistent bands) on 4 vCPUs (Intel Xeon).", "Together these used 71 vCPU-minutes."]}}